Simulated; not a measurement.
{"formula": "Ag2MgSiSe3S", "space_group": "Cm", "property": "electronic permittivity and Born charges", "method": {"name": "HSE06 perturbation theory, with the ions held, on the structure from r²SCAN", "program": "dft", "known_error": "In our tests of HSE06 on 19 crystals without moments, the electronic permittivity was typically 2% from the measured one, and at worst 35% too low."}, "notes": ["Those differ slightly, which adds to the error of any difference between the runs, and can by itself fail a check.", "The indices and the reflectance, at normal incidence, hold well below the gap and above the vibrations, and the polarisability is by Clausius and Mossotti's relation. A single permittivity is a mean over directions, and the single index and the reflectance follow from the mean electronic permittivity. The principal indices are listed lowest first, and the birefringence is their spread.", "Tensors have x along a and y in the plane of a and b, and a Born tensor is that of the atom at its site's listed position, with a row for each direction of the field. An element's sites are numbered in the structure's order.", "The structure's stability wasn't tested in HSE06.", "The remaining notes are on the crystal's structure and ground state.", "r²SCAN puts Cu's and Ag's filled d levels too high, so such a compound's gap is typically 0.6 to 1.1 eV too narrow, and can close."], "caution": "Some of these results are doubtful; see the notes after them.", "values": {"electronic_permittivity": 5.62, "refractive_index": 2.37, "principal_refractive_indices": [2.316, 2.343, 2.45], "birefringence": 0.134, "reflectance_below_the_gap": 0.165, "electronic_polarisability_Å3_per_formula_unit": 28.1, "electronic_permittivity_tensor": [[5.37, 0, 0.07], [0, 5.49, 0], [0.07, 0, 5.99]], "born_charges_e": [{"site": "Ag", "mean": 1.13, "tensor": [[1.06, 0.03, 0], [-0.03, 1.04, 0], [0.03, 0.07, 1.28]]}, {"site": "Mg", "mean": 2.12, "tensor": [[2.43, 0, -0.05], [0, 2.45, 0], [0.01, 0, 1.47]]}, {"site": "Si", "mean": 2.73, "tensor": [[2.59, 0, 0.06], [0, 2.65, 0], [-0.06, 0, 2.95]]}, {"site": "Se1", "mean": -1.73, "tensor": [[-2.23, 0, -0.43], [0, -1.24, 0], [-0.57, 0, -1.71]]}, {"site": "Se2", "mean": -1.72, "tensor": [[-1.16, -0.09, -0.04], [0, -2.29, -0.42], [-0.03, -0.53, -1.69]]}, {"site": "S", "mean": -1.94, "tensor": [[-2.58, 0, 0.5], [0, -1.37, 0], [0.63, 0, -1.88]]}]}, "structure": {"cell": {"a": 7.998, "b": 8.095, "c": 7.183, "beta": 123.52}, "sites": [["Ag", "4b", 0, 0.2327, 0], ["Mg", "2a", 0.4898, 0, 0.482], ["Si", "2a", 1.0006, 0, 0.4858], ["Se", "2a", 0.6573, 0, 0.2548], ["Se", "4b", 0.1082, 0.2273, 0.7121], ["S", "2a", 0.1167, 0, 0.2787]], "relaxed_in": "r²SCAN", "starting_structure": "a calculated one from the Open Quantum Materials Database"}, "ground_state": {"method": "r²SCAN", "program": "dft", "energy_above_hull_meV_per_atom": 53, "magnetic_order": "none"}, "notes_on_the_results": {"notes": ["The field's k-mesh was a little too coarse. So HSE06's response is corrected by two thirds of the change that r²SCAN shows from that mesh to a converged one, since HSE06's electronic permittivity changed by about that share in our tests. Uncorrected, the mean electronic permittivity is 5.49.", "Where the gap without exact exchange is narrow or closed, as it is here, HSE06's electronic permittivity can be far off."]}, "run_times": {"this_property": ["HSE06 single point (8 atoms, 45 k-points): 25 s on 16 vCPUs (AMD EPYC).", "HSE06 DFPT permittivity and Born charges with their ground state (8 atoms, 45 k-points): 12 min on 16 vCPUs (AMD EPYC).", "r²SCAN DFPT permittivity and Born charges with their ground state (8 atoms, 45 k-points): 68 s on 16 vCPUs (AMD EPYC).", "r²SCAN DFPT permittivity and Born charges with their ground state (8 atoms, 128 k-points, further k-points of its own for the field's response): 68 s on 16 vCPUs (AMD EPYC).", "Together these used 3.9 vCPU-hours."]}}